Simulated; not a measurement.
{"series": "added O (3/4 for each (1×1) cell), on bare bcc (110) faces of the class: metal", "what_changes": "the material, and with it the slab's cell and thickness", "about": "These values are gathered from the members' own records, and the series may have further members that aren't given here. A pair of members is compared in the methods that have both. The methods disagree on it if two put it in opposite orders, each by more than any stated margin, and it's otherwise too close to tell if one is within that margin. Signs are counted likewise. A percentage is null where the mean size is within the margin. Agreement between methods doesn't show that they're right.", "quantities": [{"quantity": "the mean energy of 1/2 O₂(g) → O(surface), in eV", "methods_and_checks": ["r²SCAN+rVV10, on the lowest structures that a search on learned potentials and DFT's relaxations found. A mean or a change counts from the starting surface. RPBE and rev-vdW-DF2 are single points on the r²SCAN+rVV10 structures and lattice, and of those only rev-vdW-DF2 has dispersion. The cell keeps the untreated lattice, so a modified layer can be strained. Energies have no zero-point, thermal or spin–orbit terms, and none is a barrier. Against measurements, r²SCAN+rVV10 overbound atoms on metals by a mean 12% of their bonds (28% for halogens), where RPBE erred by 5%, and its shifts of levels were off by 38%. Both missed our marks."], "members": [{"member": "bare Nb(110), at 9.8 per nm²", "note": "The added atoms lie on the surface, and break none of its back bonds.", "r²SCAN+rVV10": -4.98, "RPBE": -4.21, "rev-vdW-DF2": -4.73}, {"member": "bare Ta(110), at 9.8 per nm²", "note": "The added atoms lie on the surface, and break none of its back bonds.", "r²SCAN+rVV10": -5.17, "RPBE": -4.39, "rev-vdW-DF2": -4.88}, {"member": "bare W(110), at 10.6 per nm²", "note": "The added atoms lie on the surface, and break none of its back bonds.", "r²SCAN+rVV10": -4.39, "RPBE": -3.69, "rev-vdW-DF2": -4.21}], "agreement": {"margin": 0.03, "all methods": {"on_each_member's_sign": {"agree": 3, "disagree": 0}, "on_each_pair's_order": {"agree": 3, "disagree": 0}}, "RPBE against r²SCAN+rVV10": {"on_each_member's_sign": {"agree": 3, "disagree": 0}, "on_each_pair's_order": {"agree": 3, "disagree": 0}, "mean_difference": 0.75, "mean_absolute_difference_as_percent_of_the_mean_size": 15.5, "mean_absolute_difference_in_changes_between_members_as_percent_of_their_mean_size": 10.3}, "rev-vdW-DF2 against r²SCAN+rVV10": {"on_each_member's_sign": {"agree": 3, "disagree": 0}, "on_each_pair's_order": {"agree": 3, "disagree": 0}, "mean_difference": 0.24, "mean_absolute_difference_as_percent_of_the_mean_size": 5.0, "mean_absolute_difference_in_changes_between_members_as_percent_of_their_mean_size": 14.1}}}, {"quantity": "the change of the work function, in eV", "methods_and_checks": ["r²SCAN+rVV10, on the lowest structures that a search on learned potentials and DFT's relaxations found. A mean or a change counts from the starting surface. RPBE and rev-vdW-DF2 are single points on the r²SCAN+rVV10 structures and lattice, and of those only rev-vdW-DF2 has dispersion. The cell keeps the untreated lattice, so a modified layer can be strained. Energies have no zero-point, thermal or spin–orbit terms, and none is a barrier. Against measurements, r²SCAN+rVV10 overbound atoms on metals by a mean 12% of their bonds (28% for halogens), where RPBE erred by 5%, and its shifts of levels were off by 38%. Both missed our marks."], "members": [{"member": "bare Nb(110), at 9.8 per nm²", "r²SCAN+rVV10": -0.02, "RPBE": 0.04, "rev-vdW-DF2": 0.16}, {"member": "bare Ta(110), at 9.8 per nm²", "r²SCAN+rVV10": -0.2, "RPBE": -0.17, "rev-vdW-DF2": -0.01}, {"member": "bare W(110), at 10.6 per nm²", "r²SCAN+rVV10": 0.75, "RPBE": 0.71, "rev-vdW-DF2": 0.79}], "agreement": {"margin": 0.03, "all methods": {"on_each_member's_sign": {"agree": 1, "disagree": 0, "too_close_to_tell": 2}, "on_each_pair's_order": {"agree": 3, "disagree": 0}}, "RPBE against r²SCAN+rVV10": {"on_each_member's_sign": {"agree": 2, "disagree": 0, "too_close_to_tell": 1}, "on_each_pair's_order": {"agree": 3, "disagree": 0}, "mean_difference": 0.0167, "mean_absolute_difference_as_percent_of_the_mean_size": 13.4, "mean_absolute_difference_in_changes_between_members_as_percent_of_their_mean_size": 10.5}, "rev-vdW-DF2 against r²SCAN+rVV10": {"on_each_member's_sign": {"agree": 1, "disagree": 0, "too_close_to_tell": 2}, "on_each_pair's_order": {"agree": 3, "disagree": 0}, "mean_difference": 0.137, "mean_absolute_difference_as_percent_of_the_mean_size": 42.3, "mean_absolute_difference_in_changes_between_members_as_percent_of_their_mean_size": 15.8}}}]}